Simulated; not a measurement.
{"formula": "VPt3", "space_group": "Pm-3m", "property": "phonon-limited electrical resistivity", "method": {"name": "Harmonic phonons and their coupling to each spin's electrons by linear response in PBEsol, without spin–orbit coupling, and then the Boltzmann equation with the spins held in the ground state's order, whose result our own script scales to the converged plasma energies", "program": "dft", "known_error": "It leaves out magnons and disorder of the spins, and in our tests it gave 0.24 to 0.79 times the measured resistivities of seven magnets that are ordered at 300 K, and Fe's current a polarisation of 21%, against 77% measured in a film (arXiv:2412.20531)."}, "notes": ["The mesh of phonons stands for a supercell 12 Å wide.", "The current is shared between the spins by Ziman's formula, as if only phonons scattered, and no collision flipped a spin.", "Magnons and disorder of the spins are left out. They add to the resistivity and mix the two spins' currents, the more so the nearer the ordering temperature is, which isn't calculated here. Spin–orbit coupling, which mixes the spins, is left out too, and may matter with Pt.", "A magnet's phonons are interpolated plainly, with no correction from the mesh for the Fermi surface, which can put λ a fifth or more off.", "These numbers are for spins that are held in order, which can itself make directions differ. If the real crystal orders only below 300 K, or not at all, then at 300 K its current isn't polarised, and any disordered moments may scatter more than the phonons do.", "It's in PBEsol since the DFT code's linear response in r²SCAN doesn't take magnets.", "The remaining notes are on the crystal's structure and ground state.", "r²SCAN can give a metal moments that are too large, or that the real one lacks, and can choose the wrong order."], "caution": "Some of these results are doubtful; see the notes after them.", "values": {"resistivity_300K_microohm_cm": 16, "current_weighted_mean_free_path_300K_nm": 20, "currents_spin_polarisation_towards_the_majority_percent": -28, "carriers_by_spin": {"majority": {"plasma_energy_eV": 4.0, "states_at_fermi_level_per_eV_per_atom": 1.02, "electron_phonon_coupling_lambda": 0.58, "transport_electron_phonon_coupling": 0.68}, "minority": {"plasma_energy_eV": 2.2, "states_at_fermi_level_per_eV_per_atom": 0.15, "electron_phonon_coupling_lambda": 0.1, "transport_electron_phonon_coupling": 0.11}}}, "structure": {"cell": {"a": 3.899}, "sites": [["V", "1a", 0, 0, 0], ["Pt", "3c", 0, 0.5, 0.5]], "relaxed_in": "r²SCAN", "starting_structure": "a measured one from the Crystallography Open Database"}, "measured": ["The measured Curie temperature is about 240 K, by remanent magnetisation measurements (Jesser et al., Journal de Physique, 1981)."], "ground_state": {"method": "r²SCAN", "program": "dft", "energy_above_hull_meV_per_atom": 0, "magnetic_order": "ferromagnetic"}, "notes_on_the_results": {"notes": ["The values aren't for the structure given, but for the one to which it relaxes again in PBEsol, where its volume is 2.2% smaller. The moments within its atoms' spheres are 25% smaller than the ground state's, and its net moment is 1.28 μB per formula unit, against the ground state's 1.38.", "Any mean free path isn't scaled to the converged plasma energies, and its convergence wasn't checked. With an eighth of the points on the mesh for the Fermi surface, the resistivity differs by 4%. For any spin that carries much of the current, the full mesh's density of states is within 3% of the converged one. The phonons' own mesh wasn't refined. The phonons were calculated directly at none of the wavevectors that would double the primitive cell, so an instability there could be missed."]}, "run_times": {"this_property": ["PBEsol single point (4 atoms, 128 k-points, spin-polarised): 3 s on 4 vCPUs (AMD EPYC).", "PBEsol relaxation, 2 runs (4 atoms, spin-polarised): 29 s (686 k-points, 5 steps) and 41 s (3,456 k-points, 4 steps) on 4 vCPUs (AMD EPYC).", "PBEsol DFPT electron–phonon coupling with its ground state and Boltzmann resistivity (4 atoms, 9×9×9 k-mesh, 3×3×3 q-mesh, 26×26×26 fine k- and q-mesh, spin-polarised): 4.6 min on 16 vCPUs (AMD EPYC).", "Together these used 79 vCPU-minutes."]}}